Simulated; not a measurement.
{"formula": "Sb2Se3", "space_group": "Pnma", "property": "point defect", "of": {"defect": "Se vacancy", "site": ["Se", "4c", 0.2403, 0.25, 0.2336]}, "method": {"name": "r²SCAN+rVV10 supercell at one k-point, searched from several starting structures in PBEsol, corrected for its size, and set against HSE06's band edges", "program": "VASP 6.6.1, with our DFT code for the band edges and the permittivity, and pydefect 0.10.1 for the correction", "known_error": "Seven anion vacancies' levels were 0.6 eV from measured ones on average; formation energies were 0.5 eV off for Schottky and Frenkel pairs, nearly all in halides, and a like calculation of neutral oxygen vacancies was 0.8 eV off."}, "notes": ["Charges from +2 to 0 were calculated, in a supercell of 60 atoms whose images lie 11.5 Å apart. There, at one mean-value k-point, away from Γ, VASP relaxed nine defect structures with PBEsol, and then, with r²SCAN+rVV10, the best at each charge that the defect held. A relaxation stops, often at its first step in the second functional, once it is predicted to gain under 4 meV more in the first or 8 meV in the second, and that gain is counted. One that runs out of steps may have up to 50 meV left. The size correction (after Kumagai and Oba) uses a static permittivity of 11.5 to 16.3 by axis. Of three sites it is on the one that is lowest at a charge of +2, by 0.70 and 0.71 eV in PBEsol. Its other charges were started only there, and on another site its levels may differ.", "The remaining notes are on the crystal's structure and ground state.", "A crystal with this formula and space group has been made, but this one began from another, predicted structure, and needn't have the same arrangement of atoms.", "Without spin–orbit coupling, a narrow gap in r²SCAN+rVV10 of a compound of Sb, Te, Hg or Tl can be too wide as well as too narrow."], "caution": "Some of these results are doubtful; see the notes after them.", "values": {"host_band_gap_eV": 0.89, "stable_charges": [0], "further_charges_may_be_stable": true, "transition_levels": [], "formation_energy_with_fermi_level_at_valence_band_top_eV": {"+2": 0.4, "+1": 0.54, "0": 0.38}, "formation_energy_with_fermi_level_in_mid_gap_eV": 0.38, "growth_for_these_energies": {"favours_the_defect": "most", "chemical_potentials_from_elements_at_0_K_eV": {"Se": -0.26}, "in_equilibrium_with": ["the phases into which the crystal would decompose, in its place", "solid SbSe₂ (structure by analogy)", "solid Sb₈Se₉ (structure by analogy)"]}}, "structure": {"cell": {"a": 12.557, "b": 3.818, "c": 12.446}, "sites": [["Sb", "4c", 0.0339, 0.25, 0.2383], ["Sb", "4c", 0.2453, 0.25, 0.442], ["Se", "4c", 0.1109, 0.25, 0.961], ["Se", "4c", 0.2403, 0.25, 0.2336], ["Se", "4c", 0.485, 0.25, 0.8837]], "relaxed_in": "r²SCAN+rVV10", "starting_structure": "a calculated one from the Alexandria database"}, "ground_state": {"method": "r²SCAN+rVV10", "program": "our DFT code", "energy_above_hull_meV_per_atom": 67, "magnetic_order": "none"}, "notes_on_the_results": {"notes": ["The perfect crystal gains by a distortion that a defect or a carrier set off in another calculation, so it is probably unstable at 0 K, and these numbers are for the undistorted form.", "From another starting structure this defect rearranged the whole cell, so a lower form exists, its energies are upper limits, and its levels may be wrong.", "Aligned by the mean electrostatic potential, HSE06's valence-band top lies 0.15 eV below r²SCAN+rVV10's, and its conduction-band bottom 0.17 eV above r²SCAN+rVV10's, whose gap is 0.56 eV with the supercell's settings. These values leave out spin–orbit coupling, which narrows the ground state's gap by 0.07 eV. Unless it is said below, a deep level stays put while those edges move, so its depth changes by that edge's shift.", "The defect is neutral at every Fermi level, with no level in the gap. No positive state was found to be stable in the gap (though the crossing (+2/0) lies only 0.01 eV inside the valence band).", "At a charge of 0, one Sb atom nearby moves 1.3 Å towards the site, and then has 2 Se at 2.62 Å and 1 Sb at 2.95 Å.", "At a charge of +2 it or the atoms near it can rearrange, but the best such structure that was found misses being stable by 0.02 eV where it comes nearest: one Sb atom nearby moves 1.3 Å away from the site, and then has 4 Se at 2.68 to 2.95 Å, while one other Sb atom moves 0.8 Å away from the site.", "These energies put the crystal 17 meV per atom above its competing phases of other formulas, which is within the functional's error, so it is taken as level with them, which narrows the chemical potentials' range or fixes them.", "No run was made at a negative charge, since the search stops where PBEsol shows no level of the defect's own for more electrons, so such a state isn't ruled out.", "At a charge of +1, where it isn't stable, the last carriers may be the band's own, which only so small a cell holds near the defect. Only the nearest neighbours are listed, so longer bonds may be left out.", "The remark that a lower form exists rests on a run at a charge of −2, beyond the charges that were calculated here. So a further charge may be stable, but that doesn't show a lower form at any of these.", "The remaining notes are on the crystal's structure and ground state.", "The crystal lies 67 meV per atom above another structure of this formula, a measured one (COD 1537807) in space group Pnma too but with its atoms arranged differently."]}, "run_times": {"this_property": ["Our DFT code, r²SCAN single point (20 atoms, 20 k-points): 20 s on 4 vCPUs (AMD EPYC).", "Our DFT code, r²SCAN single point (20 atoms, 90 k-points): 13 s on 16 vCPUs (AMD EPYC).", "Our DFT code, r²SCAN single point with band energies (20 atoms, 40 k-points, bands at 74 k-points): 32 s on 16 vCPUs (AMD EPYC).", "Our DFT code, r²SCAN single point with band energies, 2 runs (20 atoms, bands at 4 k-points): 17 s (32 k-points) and 30 s (40 k-points) on 4 vCPUs (AMD EPYC).", "Our DFT code, HSE06 single point with band energies (20 atoms, 32 k-points, bands at 1 k-point): 3.0 min on 32 vCPUs (AMD EPYC).", "Our DFT code, r²SCAN DFPT Γ-point phonons, permittivity and Born charges with their ground state (20 atoms, 90 k-points, further k-points of its own for the field's response): 4.6 min on 16 vCPUs (Intel Xeon).", "pydefect, finite-size charge corrections, 8 runs: 2 to 3 s each on 4 vCPUs (AMD EPYC), summing to 17 s.", "Its runs, timed or not, include those on the perfect crystal, and any on an element, but not those behind its hull of competing phases."]}}